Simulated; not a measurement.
{"formula": "HgZn(SCN)4", "space_group": "I-4", "property": "orbital make-up of the electronic states", "method": {"name": "r²SCAN, with Löwdin's projections of the states", "program": "our DFT code", "known_error": "In our tests on 61 crystals, our DFT code and VASP agreed within 0.05 eV on a centre and 1 point on a share nine times in ten, but another choice of orbitals often changes a share by 10 to 60% of itself, and typically moves a centre by 0.1 eV, or by 0.3 for an early metal's d and 0.7 for a metal's p."}, "notes": ["Our DFT code projects the states on free atoms' orbitals, made orthogonal by Löwdin's method, and our own script averages over energy, so counts and shares are approximate.", "A shell's centre is the mean energy of the middle 80% of its filled states, over all its element's atoms, and its marks are the means around their 10% and 90% points. Its count includes its share of the bonds, so a formally empty shell has one too.", "What a shell has below the lowest energy that is counted, as in the 2s bands of N, O and F, is left out, so its count can be short.", "In our tests against measurement (in arXiv:1505.05245 and arXiv:2007.11150), r²SCAN put the d states of Zn and Cd 1.6 to 3.2 eV too high.", "Energies are from the valence-band top, and states are counted down to −12 eV, or −17 for Hg 5d and Zn 3d. A shell may have gaps between its marks, so its centre is a mean and needn't be a level. Weight in a distant band can pull a mark far out, and the centre too.", "The shares of the highest filled and the lowest empty state are means over any states that are degenerate with them. Those within 0.3 eV can differ, since a flatter band nearby can outweigh that state.", "These states are calculated without spin–orbit coupling, which would split Hg 5d.", "The remaining notes are on the crystal's structure and ground state.", "The gap in r²SCAN is typically 20 to 30% too narrow, by our tests."], "caution": "Some of these results are doubtful; see the notes after them.", "structure": {"cell": {"a": 11.131, "c": 4.587}, "sites": [["Hg", "2a", 0, 0, 0], ["Zn", "2c", 0, 0.5, 0.25], ["C", "8g", 0.0743, 0.2763, 0.8867], ["N", "8g", 0.0447, 0.3617, 0.0146], ["S", "8g", 0.1185, 0.1586, 0.7016]], "relaxed_in": "r²SCAN", "starting_structure": "a measured one from the Crystallography Open Database"}, "values": {"filled_shells": {"Hg 5d": {"electrons_per_atom": 10.0, "centre_eV": -5.76, "lower_mark_eV": -6.5, "upper_mark_eV": -4.2}, "Zn 3d": {"electrons_per_atom": 9.9, "centre_eV": -5.04, "lower_mark_eV": -7.1, "upper_mark_eV": -3.1}, "C 2p": {"electrons_per_atom": 2.1, "centre_eV": -3.94, "lower_mark_eV": -5.6, "upper_mark_eV": -3.0}, "N 2p": {"electrons_per_atom": 3.8, "centre_eV": -3.72, "lower_mark_eV": -7.4, "upper_mark_eV": -0.5}, "S 3p": {"electrons_per_atom": 4.3, "centre_eV": -2.17, "lower_mark_eV": -6.2, "upper_mark_eV": -0.2}}, "shares_within_0.3_eV_of_the_valence_band_top_percent": {"S 3p": 71, "N 2p": 24, "Hg 5d": 3, "Zn 3d": 1, "the rest": 1}, "shares_within_0.3_eV_of_the_conduction_band_bottom_percent": {"S 3p": 24, "N 2p": 15, "C 2p": 8, "the rest": 53}, "shares_of_the_highest_filled_state_percent": {"S 3p": 71, "N 2p": 23, "Hg 5d": 5, "the rest": 1}, "shares_of_the_lowest_empty_state_percent": {"S 3p": 24, "N 2p": 11, "C 2p": 6, "the rest": 60}}, "ground_state": {"method": "r²SCAN", "program": "our DFT code", "energy_above_hull_meV_per_atom": 274, "magnetic_order": "none"}, "notes_on_the_results": {"notes": ["The rest of the states lies in shells that aren't named, such as most elements' outer s, or in no orbital, as between the atoms. At the conduction-band bottom it is so large that the named shells are a poor description. Most metals' empty p shells aren't projected on, so their neighbours' counts and shares take in part of that weight."]}, "run_times": {"this_property": ["Our DFT code, r²SCAN single point with density of states (14 atoms, 6×6×6 k-mesh, 13×13×13 k-mesh for the density of states): 60 s on 16 vCPUs (AMD EPYC)."]}}